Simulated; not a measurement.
{"formula": "Ni5Cu6Zn", "space_group": "Cmmm", "property": "relaxed structure and formation energy", "method": {"name": "r²SCAN", "program": "dft", "known_error": "On alloys and other crystals with few anions or none in our tests, it missed measured formation enthalpies by 0.05 eV per atom and volumes by 1.5% on average. Its competing phases and elements may have used any of our builds. Put on one zero, their energies agreed within 0.13 meV per atom in nine of ten, but about one magnetic run in fifty ended in another state."}, "notes": ["DFT took every step of the relaxation. No distortion of lower symmetry was looked for, except any that an order of spins or orbitals brings, so the crystal may be unstable against one.", "The hull is built from a list of measured and predicted phases of these elements, in the same method. Most of those were relaxed by a learned potential and then loosely by DFT, which in a few left the potential's cell as it was.", "In our tests the cohesive energies of 22 transition metals missed by 0.4 eV per atom on average, and a compound carries its elements' errors in proportion.", "The states at the Fermi level are averaged over about 0.1 eV.", "A label such as Ni1 counts that element's sites, in the structure's order.", "The formation energy is relative to ferromagnetic fcc Ni, fcc Cu and hcp Zn.", "Our list of phases has no other structure of this formula, so none was compared."], "structure": {"cell": {"a": 3.971, "b": 11.913, "c": 5.631}, "sites": [["Ni", "2a", 0, 0, 0], ["Ni", "4i", 0, 0.3338, 0], ["Ni", "4j", 0, 0.3332, 0.5], ["Cu", "4l", 0, 0.5, 0.2451], ["Cu", "8n", 0, 0.1684, 0.2474], ["Zn", "2d", 0, 0, 0.5]], "relaxed_in": "r²SCAN", "before_relaxation": {"source": "a calculated one from the Alexandria database", "space_group": "Cmmm", "cell": {"a": 4.026, "b": 12.073, "c": 5.709}, "sites": [["Ni", "2a", 0, 0, 0], ["Ni", "4i", 0, 0.3338, 0], ["Ni", "4j", 0, 0.3332, 0.5], ["Cu", "4l", 0, 0.5, 0.2446], ["Cu", "8n", 0, 0.1685, 0.2471], ["Zn", "2d", 0, 0, 0.5]]}}, "values": {"formation_energy_eV_per_atom": 0.046, "energy_above_hull_meV_per_atom": 88, "cohesive_energy_eV_per_atom": 3.96, "band_gap_eV": 0.0, "states_at_fermi_level_per_eV_per_atom": 0.37, "unenhanced_sommerfeld_coefficient_mJ_per_K2_per_mol_of_atoms": 0.88, "density_g_per_cm3": 9.23, "volume_Å3_per_atom": 11.1, "magnetic_order": "none", "dimensions_of_bonding": 3, "is_polar": false, "nearest_neighbours_Å": {"Ni–Cu": 2.41, "Cu–Zn": 2.45}, "neighbours": {"Ni1": "8 Cu (4 at 2.42 and 4 at 2.44 Å), 4 Ni at 2.80 Å and 2 Zn at 2.82 Å", "Ni2": "8 Cu (4 at 2.41 and 4 at 2.43 Å) and 6 Ni (2 at 2.80 and 4 at 2.82 Å)", "Ni3": "8 Cu (2 at 2.42, 4 at 2.44 and 2 at 2.45 Å), 4 Ni (2 at 2.81 and 2 at 2.82 Å) and 2 Zn at 2.81 Å", "Cu1": "6 Ni (2 at 2.41, 2 at 2.42 and 2 at 2.45 Å), 2 Zn at 2.45 Å and 6 Cu (1 at 2.76, 4 at 2.82 and 1 at 2.87 Å)", "Cu2": "7 Ni at 2.41 to 2.44 Å, 1 Zn at 2.46 Å and 6 Cu at 2.78 to 2.84 Å", "Zn": "8 Cu (4 at 2.45 and 4 at 2.46 Å) and 6 Ni (4 at 2.81 and 2 at 2.82 Å)"}, "shortest_distances_of_other_pairs_Å": {"Zn–Zn": 3.97}, "lowest_mixture_of_other_formulas": [{"formula": "Cu", "share_of_atoms": 0.5}, {"formula": "Ni", "share_of_atoms": 0.333}, {"formula": "NiZn", "space_group": "P4/mmm", "share_of_atoms": 0.167, "formation_energy_eV_per_atom": -0.254, "structure_is_from": "the Materials Project"}], "energy_above_that_mixture_meV_per_atom": 88, "lower_form_from_a_second_start": {"space_group": "Cmmm", "cell": {"a": 3.542, "b": 10.572, "c": 7.096}, "sites": [["Ni", "2a", 0, 0, 0], ["Ni", "4i", 0, 0.3335, 0], ["Ni", "4j", 0, 0.3324, 0.5], ["Cu", "4l", 0, 0.5, 0.2449], ["Cu", "8n", 0, 0.1681, 0.2471], ["Zn", "2d", 0, 0, 0.5]]}}, "notes_on_the_results": {"notes": ["Started from a learned potential's guess instead, DFT relaxes the crystal into another form, with space group Cmmm and 11.07 Å³ per atom, which is 32 meV per atom lower, and which the energy above the hull doesn't count. That form is antiferromagnetic, with moments of up to 0.28 μB within atomic spheres.", "Neighbours in that form: Ni1 has 8 Cu (4 at 2.48 and 4 at 2.50 Å) and 4 Ni at 2.50 Å [cuboctahedron]. Ni2 has 8 Cu (2 at 2.47, 2 at 2.48 and 4 at 2.49 Å) and 4 Ni at 2.50 Å [cuboctahedron]. Ni3 has 2 Ni at 2.48 Å, 8 Cu (2 at 2.50, 4 at 2.52 and 2 at 2.53 Å) and 2 Zn at 2.51 Å [cuboctahedron]. Cu1 has 6 Ni (2 at 2.47, 2 at 2.48 and 2 at 2.53 Å), 4 Cu at 2.51 Å and 2 Zn at 2.53 Å [cuboctahedron]. Cu2 has 7 Ni at 2.48 to 2.52 Å, 4 Cu (2 at 2.48 and 2 at 2.51 Å) and 1 Zn at 2.53 Å [cuboctahedron]. Zn has 4 Ni at 2.51 Å and 8 Cu at 2.53 Å [cuboctahedron]. The shortest Zn–Zn distance is 3.54 Å.", "The other values and the later notes are of the crystal, and not of that form.", "No lower state came from starting with parallel or opposed spins."]}, "run_times": {"relaxation_and_ground_state": ["The learned potential PET-OMat, first guess at the structure, which DFT may not use (12 atoms): 12 s on 4 vCPUs (AMD EPYC).", "r²SCAN single point, 22 runs (12 atoms): from 20 s (300 k-points, light settings) to 1.9 min (648 k-points) on 4 vCPUs (Intel Xeon), summing to 20 min.", "r²SCAN single point, 15 runs (spin-polarised): from 17 s (24 atoms, 160 k-points, light settings) to 9.1 min (48 atoms, 100 k-points, light settings) on 16 vCPUs, summing to 21 min.", "r²SCAN relaxation, 5 runs (12 atoms): from 14 s (320 k-points, 5 steps) to 2.0 min (750 k-points, spin-polarised, 5 steps) on 16 vCPUs (Intel Xeon), summing to 4.5 min.", "r²SCAN relaxation (12 atoms, 120 k-points, 5 steps): 58 s on 4 vCPUs (Intel Xeon).", "r²SCAN single point with band energies (12 atoms, 320 k-points, bands at 261 k-points): 83 s on 16 vCPUs (Intel Xeon).", "Together these used 8.7 vCPU-hours."]}}